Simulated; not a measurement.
{"series": "Core levels after a step on several surfaces: GeH₄ dissociates at its bond to H", "what_changes": "the surface", "about": "These values are gathered from the members' own records, and the series may have further members that aren't given here. A pair of members is compared in the methods that have both. The methods disagree on it if two put it in opposite orders, each by more than any stated margin, and it's otherwise too close to tell if one is within that margin. Signs are counted likewise. A percentage is null where the mean size is within the margin. Agreement between methods doesn't show that they're right.", "quantities": [{"quantity": "Ge 3d5/2 binding energy from the Fermi level, in eV", "methods_and_checks": ["Plane-wave PAW DFT in VASP 6.6.1, as the difference of total energies with and without a core hole, corrected on a surface for the hole's periodic images. Each functional takes the same structure, which r²SCAN+rVV10 in our DFT code relaxed, mostly from a learned potential's proposal. Each element's binding energies are tied to one measured line, so the functionals' agreement on their size shows little, and it's their changes between members that test them. The runs have a frozen core, and on our test molecules r²SCAN's 2p shifts of Al, Si, P and S were on average 6 to 7% larger than all-electron PySCF's, by up to 0.6 eV, and some metals' were off by as large a share or more. A small shift whose initial- and final-state parts nearly cancel can be off by a larger one. A member with unlike atoms of an element gives the sort that its note names. Unless the quantity names an element, that atom can be of another element from one member to the next, as the one that binds comes first. Outside metals each face has its own zero, its vacuum level, so a change of binding energy between faces includes that of their potentials, and spectra wouldn't show it as it stands. Members can differ in their site and coverage, and their own records have the known errors."], "members": [{"member": "bare Al(111)", "note": "3d5/2 of Ge in GeH3, bonded to 3 H, and to Al of the surface; its sort is unchecked against measurements", "r²SCAN": 29.13, "RPBE": 29.21, "PBEsol": 29.2}, {"member": "bare Co(0001)", "note": "3d5/2 of Ge in GeH3, bonded to 3 H, and to 3 Co of the surface; its sort is unchecked against measurements", "r²SCAN": 29.13, "RPBE": 29.26, "PBEsol": 29.22}, {"member": "bare Cu(111)", "note": "3d5/2 of Ge in GeH3, bonded to 3 H, and to 3 Cu of the surface; its sort is unchecked against measurements", "r²SCAN": 29.31, "RPBE": 29.42, "PBEsol": 29.36}, {"member": "bare Ir(111)", "note": "3d5/2 of Ge in GeH3, bonded to 3 H, and to Ir of the surface; its own record has a doubt; its sort is unchecked against measurements", "r²SCAN": 28.6, "RPBE": 28.74, "PBEsol": 28.67}, {"member": "bare Pt(111)", "note": "3d5/2 of Ge in GeH3, bonded to 3 H, and to Pt of the surface; its own record has a doubt; its sort is unchecked against measurements", "r²SCAN": 28.81, "RPBE": 28.94, "PBEsol": 28.84}], "agreement": {"margin": 0.1, "all methods": {"on_each_member's_sign": {"agree": 5, "disagree": 0}, "on_each_pair's_order": {"agree": 9, "disagree": 0, "too_close_to_tell": 1}}, "RPBE against r²SCAN": {"on_each_member's_sign": {"agree": 5, "disagree": 0}, "on_each_pair's_order": {"agree": 9, "disagree": 0, "too_close_to_tell": 1}, "mean_difference": 0.118, "mean_absolute_difference_as_percent_of_the_mean_size": 0.4, "mean_absolute_difference_in_changes_between_members_as_percent_of_their_mean_size": 8.0}, "PBEsol against r²SCAN": {"on_each_member's_sign": {"agree": 5, "disagree": 0}, "on_each_pair's_order": {"agree": 9, "disagree": 0, "too_close_to_tell": 1}, "mean_difference": 0.062, "mean_absolute_difference_as_percent_of_the_mean_size": 0.2, "mean_absolute_difference_in_changes_between_members_as_percent_of_their_mean_size": 8.0}}}, {"quantity": "shift from the substrate's own line, of a surface atom that the species has changed, in eV", "methods_and_checks": ["Plane-wave PAW DFT in VASP 6.6.1, as the difference of total energies with and without a core hole, corrected on a surface for the hole's periodic images. Each functional takes the same structure, which r²SCAN+rVV10 in our DFT code relaxed, mostly from a learned potential's proposal. Each element's binding energies are tied to one measured line, so the functionals' agreement on their size shows little, and it's their changes between members that test them. The runs have a frozen core, and on our test molecules r²SCAN's 2p shifts of Al, Si, P and S were on average 6 to 7% larger than all-electron PySCF's, by up to 0.6 eV, and some metals' were off by as large a share or more. A small shift whose initial- and final-state parts nearly cancel can be off by a larger one. A member with unlike atoms of an element gives the sort that its note names. Unless the quantity names an element, that atom can be of another element from one member to the next, as the one that binds comes first. Outside metals each face has its own zero, its vacuum level, so a change of binding energy between faces includes that of their potentials, and spectra wouldn't show it as it stands. Members can differ in their site and coverage, and their own records have the known errors."], "members": [{"member": "bare Al(111)", "note": "2p3/2 of surface Al bonded to 9 Al, and to Ge of the species; its sort is unchecked against measurements", "r²SCAN": 0.08, "RPBE": 0.12, "PBEsol": 0.12}, {"member": "bare Co(0001)", "note": "2p3/2 of surface Co bonded to H and 9 Co, and to Ge of the species; its own record has a doubt; its sort is unchecked against measurements", "r²SCAN": -0.02, "RPBE": -0.01, "PBEsol": -0.03}, {"member": "bare Cu(111)", "note": "2p3/2 of surface Cu bonded to 9 Cu, and to Ge of the species; its sort is unchecked against measurements", "r²SCAN": 0.07, "RPBE": 0.08, "PBEsol": 0.07}, {"member": "bare Ir(111)", "note": "4f7/2 of surface Ir bonded to 9 Ir, and to Ge of the species; its own record has a doubt; its sort is unchecked against measurements", "r²SCAN": -0.4, "RPBE": -0.4, "PBEsol": -0.4}, {"member": "bare Pt(111)", "note": "4f7/2 of surface Pt bonded to 9 Pt, and to Ge of the species; its own record has a doubt; its sort is unchecked against measurements", "r²SCAN": 0.34, "RPBE": 0.27, "PBEsol": 0.22}], "agreement": {"margin": 0.1, "all methods": {"on_each_member's_sign": {"agree": 2, "disagree": 0, "too_close_to_tell": 3}, "on_each_pair's_order": {"agree": 6, "disagree": 0, "too_close_to_tell": 4}}, "RPBE against r²SCAN": {"on_each_member's_sign": {"agree": 2, "disagree": 0, "too_close_to_tell": 3}, "on_each_pair's_order": {"agree": 7, "disagree": 0, "too_close_to_tell": 3}, "mean_difference": -0.002, "mean_absolute_difference_as_percent_of_the_mean_size": 14.3, "mean_absolute_difference_in_changes_between_members_as_percent_of_their_mean_size": 14.6}, "PBEsol against r²SCAN": {"on_each_member's_sign": {"agree": 2, "disagree": 0, "too_close_to_tell": 3}, "on_each_pair's_order": {"agree": 6, "disagree": 0, "too_close_to_tell": 4}, "mean_difference": -0.018, "mean_absolute_difference_as_percent_of_the_mean_size": 18.7, "mean_absolute_difference_in_changes_between_members_as_percent_of_their_mean_size": 20.9}}}]}